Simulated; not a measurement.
{"formula": "RbUO3I", "space_group": "P2_1/m", "property": "refractive index and optical absorption", "method": {"name": "r²SCAN+rVV10 by independent particles, moved to HSE06's gap, without excitons, local fields, phonons or spin–orbit coupling", "program": "dft", "known_error": "In our tests on 54 crystals with direct gaps over 1.2 eV, it missed the refractive index measured below the gap by 3% on average, while Abbe numbers were about a quarter too high, and absorption near the edge was often only half the measured."}, "notes": ["The onsets share the error of HSE06's gap. In our three tests on gaps that end in an empty f level, HSE06 without spin–orbit coupling lay 0 to 1.1 eV above the measured optical gap.", "The remaining notes are on the crystal's structure and ground state.", "Where empty 5f levels set the gap, that in r²SCAN+rVV10 can be far narrower than a hybrid functional's, and we haven't tested it against measurement.", "With spin–orbit coupling a gap in r²SCAN+rVV10 is usually too narrow, so it needn't be nearer the real one than the gap without."], "caution": "Some of these results are doubtful; see the notes after them.", "structure": {"cell": {"a": 7.263, "b": 4.215, "c": 9.331, "beta": 102.5}, "sites": [["Rb", "2e", 0.1204, 0.25, 0.219], ["U", "2e", 0.4026, 0.25, 0.841], ["O", "2e", 0.1668, 0.25, 0.8816], ["O", "2e", 0.545, 0.25, 0.0807], ["O", "2e", 0.6316, 0.25, 0.793], ["I", "2e", 0.7401, 0.25, 0.4294]], "relaxed_in": "r²SCAN+rVV10", "starting_structure": "a calculated one, made by putting other elements into a structure from the Materials Project or the Crystallography Open Database and relaxing it with the learned potential PET-OMat"}, "values": {"refractive_index_at_long_wavelengths": 2.01, "electronic_permittivity": 4.05, "refractive_index_at_589_nm": 2.14, "refractive_index_at_589_nm_by_polarisation": {"at 15° from a": 1.97, "at 27° from c": 2.19, "along b": 2.26}, "birefringence_at_long_wavelengths": 0.149, "birefringence_at_589_nm": 0.294, "abbe_number": null, "onset_of_direct_absorption_at_1_per_μm_eV": 2.7, "onset_above_band_gap_eV": 0.06, "onset_of_direct_absorption_at_10_per_μm_eV": 2.88, "direct_absorption_at_589_nm_per_μm": 0, "efficiency_of_an_ideal_solar_cell_0.5_μm_thick_by_direct_absorption_percent": 8.8}, "ground_state": {"method": "r²SCAN+rVV10", "program": "dft", "energy_above_hull_meV_per_atom": 0, "magnetic_order": "none"}, "notes_on_the_results": {"notes": ["Every transition is moved up by 1.08 eV, which makes the least direct gap 2.64 eV, as in HSE06. That is also its band gap.", "The transition across r²SCAN+rVV10's least direct gap, at Γ, is forbidden or nearly so: its Kane energy 2|p|²/m is under 0.01 eV. No transition at that point up to 3.0 eV higher has a mean Kane energy of 1 eV.", "Some polarisation reaches 1 per μm at 2.67 eV, and at 3.15 eV all of them do, a spread of 0.48 eV. The first polarisation lies along b and the last at 17° from a, 90° apart.", "Up to 10 eV, the mean ε₂, smoothed by 0.1 eV, has 6 peaks, of which the lowest in energy and the most prominent are 2.7 at 3.5 eV, 1.8 at 5.2 eV, 4.9 at 8.2 eV and 5.9 at 9.1 eV.", "The mean index rises by 0.1800 from 656 to 486 nm, for an Abbe number of 6.4, which doesn't count, since the crystal absorbs at or near those wavelengths.", "Sunlight (AM1.5G) offers 4.6 mA/cm² above the band gap of 2.64 eV, of which a film 500 nm thick on a mirror, with no reflection at its front, absorbs 4.1. With only the radiative loss of a perfect absorber with that gap, a film's efficiency would be 8.8%.", "With an empty 5f shell, the real absorption can begin far under HSE06's gap. UO₃'s begins about 1 eV under it (Wei et al., Chem. Sci. 16, 6744, 2025), and uranyl salts absorb from 2.5 eV (Skrodzki et al., Sci. Rep. 8, 11629, 2018), though our HSE06 gives UO₂F₂ a gap of 5.0 eV. If p, d or f levels of uranium and I form a band edge, spin–orbit coupling mixes them, which can brighten a weak or forbidden transition, though not one that parity forbids, and can shrink the spread between polarisations. r²SCAN+rVV10 misplaces the f levels of uranium, so the transitions from or to them are unreliable.", "Spin–orbit coupling, which is left out, narrows the least direct gap by 0.52 eV, and may move the onsets by as much. A solar cell's efficiency could be far from this one."]}, "run_times": {"this_property": ["HSE06 single point with band energies (12 atoms, 36 k-points, bands at 4 k-points): 2.5 min on 16 vCPUs (Intel Xeon).", "r²SCAN+rVV10 single point with independent-particle optics (12 atoms, 60 k-points, 30-point k-mesh for the optics, 134 bands, k·p interpolation between the k-points): 2.5 min on 4 vCPUs (Intel Xeon).", "r²SCAN+rVV10 single point with independent-particle optics (12 atoms, 60 k-points, 1 k-point for the optics, 45 empty bands): 1.9 min on 4 vCPUs (Intel Xeon).", "Together these used 58 vCPU-minutes."]}}